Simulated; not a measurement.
{"formula": "B2O3", "space_group": "P2_12_12_1", "property": "band gap under pressure", "method": {"name": "r²SCAN, from cells of slightly less and more volume with the shape and atoms relaxed, at 0 K", "program": "dft", "known_error": "In our tests of r²SCAN on nine mostly stiff crystals without moments, the gap's dE/d ln V was on average 1.0 eV from the measured one and its dE/dP 7 meV per GPa, though a soft crystal's error per GPa can be many times that."}, "notes": ["The remaining notes are on the crystal's structure and ground state.", "The gap in r²SCAN is typically 20 to 30% too narrow, by our tests."], "caution": "Some of these results are doubtful; see the notes after them.", "structure": {"cell": {"a": 4.194, "b": 4.319, "c": 7.913}, "sites": [["B", "4a", 0.0544, 0.0825, 0.0003], ["B", "4a", 0.0903, 0.5746, 0.8312], ["O", "4a", -0.0014, 0.9115, 0.8319], ["O", "4a", 0.0856, 0.4447, 0.3634], ["O", "4a", 0.0891, 0.8931, 0.5336]], "relaxed_in": "r²SCAN", "starting_structure": "a calculated one from the Open Quantum Materials Database"}, "values": {"gap_slope_with_pressure_meV_per_GPa": null, "gap_slope_with_log_volume_eV": null, "least_direct_gap_slope_with_log_volume_eV": null, "hydrostatic_bulk_modulus_GPa": 175}, "measured": ["Measured on B2O3 (amorphous): bulk modulus 12.1 GPa (293 K).", "Measured on B2O3 (Cmc21): bulk modulus 169 GPa (powder, synchrotron X-ray diffraction in a diamond anvil cell)."], "ground_state": {"method": "r²SCAN", "program": "dft", "energy_above_hull_meV_per_atom": 65, "band_gap_eV": 8.94, "magnetic_order": "none"}, "notes_on_the_results": {"notes": ["With 2% less and more volume (steps of 0.02 in ln V), and the shape and atoms relaxed, the pressure changes by +3.62 and −3.38 GPa, which is a bulk modulus of 175 GPa. Each 1% of volume changes a by 0.35%, b by 0.24% and c by 0.41%.", "The r²SCAN gap changes by −14 meV when squeezed and by −135 meV when stretched. Those make no single slope. The squeezed side alone gives a dE/d ln V of 0.68 eV and the stretched side −6.74, and neither counts as a result.", "The least direct gap changes by −19 meV when squeezed and by −134 meV when stretched. Those make no single slope. The squeezed side alone gives a dE/d ln V of 0.97 eV and the stretched side −6.70, and neither counts as a result.", "The remaining notes are on the crystal's structure and ground state.", "The crystal lies 65 meV per atom above another structure of this formula, a measured one (COD 1510796) in space group P3_121."]}, "run_times": {"this_property": ["r²SCAN relaxation in a fixed cell, 6 runs (20 atoms, 280 k-points): from 6 s (2 steps) to 20 s (5 steps) on 16 vCPUs, summing to 87 s.", "r²SCAN single point with band energies, 3 runs (20 atoms, 64 k-points): from 24 s (bands at 55 k-points) to 26 s (bands at 59 k-points) on 4 vCPUs (Intel Xeon), summing to 75 s.", "Together these used 28 vCPU-minutes."]}}